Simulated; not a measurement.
{"formula": "AgScPuS4", "space_group": "Imma", "property": "relaxed structure and formation energy", "method": {"name": "r²SCAN", "program": "dft", "known_error": "On compounds of Pa to Cm in our tests, with or without rVV10, it missed over 50 measured formation enthalpies by 0.07 to 0.08 eV per atom and 147 volumes by 2.2% on average."}, "notes": ["A learned potential took the relaxation's first steps, and DFT finished it. No distortion of lower symmetry was looked for, except any that an order of spins or orbitals brings, so the crystal may be unstable against one.", "The values with spin–orbit coupling rest on a further run, with no atom moved and the spins started along c. All the others leave it out. With Pa to Cm we haven't tested the coupling's effect on the formation energy against measurement, and it can differ much between functionals and between programs.", "The hull is built from a list of measured and predicted phases of these elements, in the same method. Most of those were relaxed by a learned potential and then loosely by DFT, which in a few left the potential's cell as it was.", "In our tests the cohesive energies of 22 transition metals missed by 0.4 eV per atom on average, and a compound carries its elements' errors in proportion.", "In our tests the cohesive energies of Th to Cm missed by up to 1 eV per atom.", "The density takes Pu's mass number as 244.", "A label such as S1 counts that element's sites, in the structure's order.", "Our list of phases has no other structure of this formula, so none was compared.", "A partly filled 5f shell has several states in r²SCAN, and a calculation can end in one that is up to 0.1 eV per atom above the lowest, with another gap and another ranking of the magnetic orders.", "The moments on plutonium are the spins alone, without the orbital moment, which opposes the spin and is usually as large or larger. The real moments on plutonium, and their order, may be quite different, or they may vanish. With five 5f electrons plutonium's real moment is about 1 μB at most, and with six it is zero, so a larger spin here doesn't mean a larger real moment.", "Plutonium has no stable isotope, so this crystal is radioactive.", "r²SCAN can choose the wrong magnetic order, or give one to a crystal that really has none."], "caution": "Some of these results are doubtful; see the notes after them.", "structure": {"cell": {"a": 7.514, "b": 8.096, "c": 10.844}, "sites": [["Ag", "4e", 0, 0.25, 0.6444], ["Sc", "4c", 0.25, 0.25, 0.25], ["Pu", "4a", 0, 0, 0], ["S", "8h", 0, 0.0301, 0.2465], ["S", "8i", 0.2372, 0.25, 0.0118]], "relaxed_in": "r²SCAN", "before_relaxation": {"source": "a calculated one from the Alexandria database", "space_group": "Imma", "cell": {"a": 7.573, "b": 8.046, "c": 10.845}, "sites": [["Ag", "4e", 0, 0.25, 0.6411], ["Sc", "4c", 0.25, 0.25, 0.25], ["Pu", "4a", 0, 0, 0], ["S", "8h", 0, 0.0291, 0.2461], ["S", "8i", 0.2359, 0.25, 0.011]]}}, "values": {"formation_energy_eV_per_atom": -1.606, "energy_above_hull_meV_per_atom": 0, "cohesive_energy_eV_per_atom": 4.74, "band_gap_eV": 0.5, "gap_is_direct": false, "least_direct_gap_eV": 0.55, "density_g_per_cm3": 5.29, "volume_Å3_per_atom": 23.56, "magnetic_order": "antiferromagnetic", "kind_of_order_is_decided_in_this_method": false, "net_moment_μB_per_formula_unit": 0.0, "formation_energy_with_spin_orbit_eV_per_atom": -1.616, "band_gap_with_spin_orbit_eV": 0.46, "dimensions_of_bonding": 3, "is_polar": false, "nearest_neighbours_Å": {"Ag–S": 2.56, "Sc–S": 2.59, "Pu–S": 2.68}, "neighbours": {"Ag": "4 S (2 at 2.56 and 2 at 2.60 Å) [AgS₄ tetrahedron, angles 99 to 125°]", "Sc": "6 S at 2.59 Å [ScS₆ octahedron, angles 87 to 93°]", "Pu": "6 S (2 at 2.68 and 4 at 2.70 Å) [PuS₆ octahedron, angles 83 to 97°]", "S1": "1 Ag at 2.56 Å, 2 Sc at 2.59 Å and 1 Pu at 2.68 Å", "S2": "1 Sc at 2.59 Å, 1 Ag at 2.60 Å and 2 Pu at 2.70 Å"}, "shortest_distances_of_other_pairs_Å": {"Sc–Sc": 3.76, "Sc–Pu": 3.87}, "lowest_mixture_of_other_formulas": [{"formula": "AgScS2", "space_group": "R3m", "share_of_atoms": 0.571, "formation_energy_eV_per_atom": -1.428, "structure_is_from": "the Materials Project"}, {"formula": "Pu3S5", "space_group": "Pnma", "share_of_atoms": 0.286, "formation_energy_eV_per_atom": -2.052, "structure_is_by_analogy": true}, {"formula": "PuS3", "space_group": "P2_1/m", "share_of_atoms": 0.143, "formation_energy_eV_per_atom": -1.395, "structure_is_by_analogy": true}], "energy_above_that_mixture_meV_per_atom": -4}, "notes_on_the_results": {"notes": ["Through its 4 S, Ag shares corners with 6 Sc and 6 Pu. Through its 6 S, Sc shares edges with 2 Sc and 4 Pu, and corners with 6 Ag. Through its 6 S, Pu shares edges with 4 Sc and 2 Pu, and corners with 6 Ag.", "The formation energy is relative to fcc Ag, hcp Sc (ferromagnetic in r²SCAN, unlike the real metal; the moments lower that metal by about 40 meV per Sc atom), distorted δ-Pu (not its usual form, antiferromagnetic in r²SCAN, unlike the real metal) and orthorhombic S₈.", "The magnetic order is undecided, since the lowest states are too close to rank with confidence.", "The gap depends on the order: in r²SCAN and on the same k-points, another state, with a net moment of 4.0 μB per formula unit, has a gap that is 0.11 eV narrower.", "Its gap is called direct or indirect in the zone of the magnetic cell, which is twice as large as the crystal's primitive cell and folds its bands. r²SCAN puts the filled 5f levels of plutonium too high and the empty ones too low, so the real gap may be much wider than r²SCAN's.", "Spin–orbit coupling changes the gap by at most a third, and on average narrows the direct gaps by under a third of the least one, so the bands are taken not to be inverted by it. Its band edges weren't searched for again with spin–orbit coupling, so its gap with that may be too wide."]}, "run_times": {"relaxation_and_ground_state": ["The learned potential PET-OMat, first guess at the structure, which DFT may not use (14 atoms): 10 s on 4 vCPUs (AMD EPYC).", "r²SCAN single point, 5 runs (14 atoms, spin-polarised): from 41 s (3×3×3 k-mesh) to 91 s (45 k-points, light settings) on 4 vCPUs (Intel Xeon), summing to 5.8 min.", "r²SCAN single point, 9 runs (spin-polarised): from 32 s (28 atoms, 24 k-points, light settings) to 2.6 min (56 atoms, 12 k-points, light settings) on 16 vCPUs, summing to 11 min.", "r²SCAN relaxation (14 atoms, 4×4×4 k-mesh, spin-polarised, 7 steps): 3.0 min on 16 vCPUs (Intel Xeon).", "r²SCAN single point with band energies, 3 runs (28 atoms, spin-polarised): from 2.4 min (24 k-points, bands at 10 k-points) to 4.4 min (64 k-points, bands at 77 k-points) on 16 vCPUs (Intel Xeon), summing to 9.3 min.", "r²SCAN+SOC single point with band energies (28 atoms, 24 k-points, bands at 10 k-points): 8.2 min on 16 vCPUs (AMD EPYC).", "Together these used 8.7 vCPU-hours."]}}